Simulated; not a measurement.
{"formula": "CoSi(BO3)2", "space_group": "R-3", "property": "band gap and magnetic moments under pressure", "method": {"name": "r²SCAN+U (U = 2.3 eV on Co), from cells of slightly less and more volume with the shape and atoms relaxed, at 0 K", "program": "dft", "known_error": "In our tests of r²SCAN on nine mostly stiff crystals without moments, the gap's dE/d ln V was on average 1.0 eV from the measured one and its dE/dP 7 meV per GPa, though a soft crystal's error per GPa can be many times that, and those tests say nothing of a magnet's slopes."}, "notes": ["The remaining notes are on the crystal's structure and ground state.", "In our tests on oxides, the gap in r²SCAN with a U missed measured ones by 0.5 eV on average, and was about as often too wide as too narrow.", "r²SCAN+U can choose the wrong magnetic order, or give one to a crystal that really has none."], "caution": "Some of these results are doubtful; see the notes after them.", "structure": {"cell": {"a": 4.502, "c": 14.082}, "sites": [["Co", "3a", 0, 0, 0], ["Si", "3b", 0, 0, 0.5], ["B", "6c", 0, 0, 0.2392], ["O", "18f", 0.0378, 0.3226, 0.241]], "relaxed_in": "r²SCAN+U (U = 2.3 eV on Co)", "starting_structure": "a guess, made by putting other elements into a structure that a learned potential had relaxed, and scaling its cell"}, "values": {"gap_slope_with_pressure_meV_per_GPa": -2.3, "gap_slope_with_log_volume_eV": 0.43, "least_direct_gap_slope_with_log_volume_eV": 0.27, "log_moment_slope_with_log_volume": -0.01, "hydrostatic_bulk_modulus_GPa": 188}, "ground_state": {"method": "r²SCAN+U", "program": "dft", "energy_above_hull_meV_per_atom": 75, "band_gap_eV": 3.79, "magnetic_order": "ferromagnetic", "kind_of_order_is_decided_in_this_method": false}, "notes_on_the_results": {"notes": ["With 2% less and more volume (steps of 0.02 in ln V), and the shape and atoms relaxed, in the same magnetic order, the pressure changes by +3.93 and −3.58 GPa, which is a bulk modulus of 188 GPa. Each 1% of volume changes a by 0.22% and c by 0.56%.", "The r²SCAN+U gap changes by −11 meV when squeezed and by +6 meV when stretched, so dE/d ln V is 0.43 eV and dE/dP is −2.3 meV per GPa. The two sides differ, so that slope is rough.", "The least direct gap changes by −8 meV when squeezed and by +3 meV when stretched, so its dE/d ln V is 0.27 eV and its dE/dP is −1.4 meV per GPa. The two sides differ, so that slope is rough.", "The integral of the spin density's size, which is 0.30 μB per atom, changes by +0.03% when squeezed and by −0.03% when stretched, so d ln m/d ln V is −0.01. The net moment doesn't change.", "A slope of under 1 eV in the volume is within the method's error, so even its sign is unsure.", "The remaining notes are on the crystal's structure and ground state.", "The magnetic order is undecided, since the lowest states are too close to rank with confidence.", "The gap depends on the order: in r²SCAN+U and on the same k-points, another state, with opposed spins and no net moment, has a gap that is 0.06 eV wider."]}, "run_times": {"this_property": ["r²SCAN+U relaxation in a fixed cell, 5 runs (10 atoms, 448 k-points, spin-polarised): from 8 s (2 steps) to 12 s (4 steps) on 16 vCPUs, summing to 51 s.", "r²SCAN+U single point with band energies, 3 runs (10 atoms, 448 k-points, spin-polarised): from 7 s to 9 s (both of those: bands at 66 k-points) on 16 vCPUs, summing to 24 s.", "Together these used 20 vCPU-minutes."]}}